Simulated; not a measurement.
{"formula": "Na4MgIn3", "space_group": "P-4m2", "property": "orbital make-up of the electronic states", "method": {"name": "r²SCAN, with Löwdin's projections of the states", "program": "our DFT code", "known_error": "In our tests on 61 crystals, our DFT code and VASP agreed within 0.05 eV on a centre and 1 point on a share nine times in ten, but another choice of orbitals often changes a share by 10 to 60% of itself, and typically moves a centre by 0.1 eV, or by 0.3 for an early metal's d and 0.7 for a metal's p."}, "notes": ["Our DFT code projects the states on free atoms' orbitals, made orthogonal by Löwdin's method, and our own script averages over energy, so counts and shares are approximate.", "A shell's centre is the mean energy of the middle 80% of its filled states, over all its element's atoms, and its marks are the means around their 10% and 90% points. Its count includes its share of the bonds, so a formally empty shell has one too.", "Energies are from the Fermi level, and states are counted down to −17 eV. A shell may have gaps between its marks, so its centre is a mean and needn't be a level. Weight in a distant band can pull a mark far out, and the centre too.", "Densities of states are of both spins, and are converged to about 5%, except beside narrow peaks and in dips. Those at the Fermi level are averaged over about 0.1 eV, so beside a steep edge they take in its tail.", "The rest of the states lies in shells that aren't named, such as most elements' outer s, or in no orbital, as between the atoms. Most metals' empty p shells aren't projected on, so their neighbours' counts and shares take in part of that weight.", "These states are calculated without spin–orbit coupling, which would split In 5p."], "structure": {"cell": {"a": 5.164, "c": 7.462}, "sites": [["Na", "1a", 0, 0, 0], ["Na", "1c", 0.5, 0.5, 0.5], ["Na", "2g", 0, 0.5, 0.2572], ["Mg", "1b", 0.5, 0.5, 0], ["In", "1d", 0, 0, 0.5], ["In", "2g", 0, 0.5, 0.752]], "relaxed_in": "r²SCAN", "starting_structure": "a calculated one from the Open Quantum Materials Database"}, "values": {"filled_shells": {"In 5s": {"electrons_per_atom": 1.4, "centre_eV": -5.33, "lower_mark_eV": -7.1, "upper_mark_eV": -2.2}, "In 5p": {"electrons_per_atom": 2.7, "centre_eV": -1.8, "lower_mark_eV": -4.8, "upper_mark_eV": -0.4}}, "states_at_the_fermi_level_per_eV_per_atom": 0.26, "mean_states_per_eV_per_atom_in_ranges_from_the_fermi_level": {"−1.5 to 0 eV": 0.4, "−0.3 to 0 eV": 0.28, "0 to 0.3 eV": 0.26, "0 to 1.5 eV": 0.27}, "shares_at_the_fermi_level_percent": {"In 5p": 82, "In 5s": 4, "the rest": 14}, "states_at_the_fermi_level_per_eV_per_atom_of_its_element": {"In 5s": 0.032, "In 5p": 0.58}}, "ground_state": {"method": "r²SCAN", "program": "our DFT code", "energy_above_hull_meV_per_atom": 5, "magnetic_order": "none"}, "notes_on_the_results": {"notes": ["Within 1.5 eV of the Fermi level the density of states, per eV and atom and averaged over about 0.1 eV, is highest (0.50) at −1.00 eV. It stays above half of that from −2.43 to +0.18 eV, which reaches beyond those 1.5 eV. Within 1.5 eV of the Fermi level it is lowest (0.15) at +0.55 eV."]}, "run_times": {"this_property": ["Our DFT code, r²SCAN single point with density of states (8 atoms, 245 k-points, 1,521-point k-mesh for the density of states): 24 s on 16 vCPUs (Intel Xeon)."]}}